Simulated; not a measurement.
{"formula": "ScRhIn", "space_group": "P-62m", "property": "plasma frequency and Fermi velocity", "method": {"name": "r²SCAN", "program": "The DFT code and BoltzTraP2 26.3.1", "known_error": "In our tests on 28 metals, its plasma frequencies missed the measured ones by 13% in the median and were mostly too high, most of all in the magnets Fe and FeSn, at 1.7 and 2.6 times the measured."}, "notes": ["BoltzTraP2 interpolated the bands from 285 irreducible k-points. The sums over the Fermi surface are at 300 K, without spin–orbit coupling. The plasma frequency is Drude's, unscreened. All electrons are taken to have one mean free path λ, which isn't calculated. Correlations that make electrons heavier are left out."], "caution": "The crystal's structure or ground state is in some doubt; see the notes after the results.", "values": {"plasma_frequency_eV": 3.29, "rms_fermi_velocity_1e5_m_per_s": 3.46, "resistivity_times_mean_free_path_1e-16_ohm_m2": 17.8, "lowest_plasma_frequency_eV": 3.16, "highest_plasma_frequency_eV": 3.53, "resistivity_times_mean_free_path_along_best_axis_1e-16_ohm_m2": 16.7, "resistivity_times_mean_free_path_along_worst_axis_1e-16_ohm_m2": 18.4}, "structure": {"cell": {"a": 7.691, "c": 3.265}, "sites": [["Sc", "3f", 0.3919, 0, 0], ["Rh", "1a", 0, 0, 0], ["Rh", "2d", "1/3", "2/3", 0.5], ["In", "3g", 0.7201, 0, 0.5]], "relaxed_in": "r²SCAN", "starting_structure": "a calculated one from the Alexandria database"}, "ground_state": {"method": "r²SCAN", "program": "dft", "energy_above_hull_meV_per_atom": 68, "magnetic_order": "none"}, "notes_on_the_results": {"notes": ["The plasma frequency is 3.16 eV in the ab plane and 3.53 along c, with a root mean square of 3.29. On their own k-mesh, these sums have 0.64 states per eV and atom at the Fermi level.", "The resistivity times λ is 18.4 × 10⁻¹⁶ Ω m² in the ab plane and 16.7 along c, with a harmonic mean of 17.8.", "The remaining notes are on the crystal's structure and ground state.", "Learned potentials relaxed some other structures of this formula and put them higher, and DFT didn't calculate them, so one may still be lower."]}, "run_times": {"this_property": ["r²SCAN single point with band energies (9 atoms, 300 k-points, bands at 56 k-points): 19 s on 4 vCPUs (AMD EPYC).", "r²SCAN single point with band energies, 4 runs (9 atoms, 300 k-points): from 9 s (bands at 132 k-points) to 24 s (bands at 320 k-points) on 16 vCPUs (AMD EPYC), summing to 67 s.", "BoltzTraP2, band interpolation and Boltzmann transport, 3 runs (9 atoms, 6 bands): from 5 s (56 irreducible k-points) to 6 s (285 irreducible k-points) on 4 vCPUs (AMD EPYC), summing to 16 s.", "Together these used 20 vCPU-minutes."]}}